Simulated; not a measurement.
{"formula": "Mg3Ir2Al", "space_group": "Fd-3m", "property": "relaxed structure and formation energy", "method": {"name": "r²SCAN", "program": "our DFT code", "known_error": "On alloys and other crystals with few anions or none in our tests, it missed measured formation enthalpies by 0.05 eV per atom and volumes by 1.5% on average. Its competing phases and elements may have used any of our builds. Put on one zero, their energies agreed within 0.13 meV per atom in nine of ten, but about one magnetic run in fifty ended in another state."}, "notes": ["A learned potential took the relaxation's first steps, and DFT finished it. No distortion of lower symmetry was looked for, except any that an order of spins or orbitals brings, so the crystal may be unstable against one.", "The values with spin–orbit coupling rest on a further run, with no atom moved. All the others leave it out. In our tests on six compounds, our DFT code and VASP differed by 0.01 eV per atom on average in the coupling's effect on the formation energy.", "The hull is built from a list of measured and predicted phases of these elements, in the same method. Most of those were relaxed by a learned potential and then loosely by DFT, which in a few left the potential's cell as it was.", "In our tests the cohesive energies of 22 transition metals missed by 0.4 eV per atom on average, and a compound carries its elements' errors in proportion.", "The states at the Fermi level are averaged over about 0.1 eV.", "The formation energy is relative to hcp Mg, fcc Ir and fcc Al.", "Our list of phases has no other structure of this formula, so none was compared."], "structure": {"origin_choice": 2, "cell": {"a": 11.711}, "sites": [["Mg", "48f", 0.4239, 0.125, 0.125], ["Ir", "32e", 0.2127, 0.2127, 0.2127], ["Al", "16c", 0, 0, 0]], "relaxed_in": "r²SCAN", "before_relaxation": {"source": "a guess, made by putting other elements into another crystal's structure, and relaxing or resizing it with learned potentials", "space_group": "Fd-3m", "origin_choice": 2, "cell": {"a": 11.716}, "sites": [["Mg", "48f", 0.4264, 0.125, 0.125], ["Ir", "32e", 0.2115, 0.2115, 0.2115], ["Al", "16c", 0, 0, 0]]}}, "values": {"formation_energy_eV_per_atom": -0.598, "energy_above_hull_meV_per_atom": 0, "cohesive_energy_eV_per_atom": 4.43, "band_gap_eV": 0.0, "states_at_fermi_level_per_eV_per_atom": 0.28, "unenhanced_sommerfeld_coefficient_mJ_per_K2_per_mol_of_atoms": 0.65, "density_g_per_cm3": 8.01, "volume_Å3_per_atom": 16.73, "magnetic_order": "none", "formation_energy_with_spin_orbit_eV_per_atom": -0.58, "band_gap_with_spin_orbit_eV": 0.0, "states_at_fermi_level_with_spin_orbit_per_eV_per_atom": 0.3, "dimensions_of_bonding": 3, "is_polar": false, "nearest_neighbours_Å": {"Ir–Al": 2.57, "Mg–Ir": 2.73}, "neighbours": {"Mg": "4 Ir (2 at 2.73 and 2 at 2.87 Å), 2 Al at 2.90 Å and 8 Mg (4 at 3.04 and 4 at 3.33 Å)", "Ir": "3 Al at 2.57 Å, 6 Mg (3 at 2.73 and 3 at 2.87 Å) and 3 Ir at 2.91 Å [icosahedron]", "Al": "6 Ir at 2.57 Å and 6 Mg at 2.90 Å [icosahedron]"}, "lowest_mixture_of_other_formulas": [{"formula": "Mg3Ir", "space_group": "P6_3cm", "share_of_atoms": 0.452, "formation_energy_eV_per_atom": -0.35, "structure_is_from": "the Materials Project"}, {"formula": "MgIr6Al5", "space_group": "Immm", "share_of_atoms": 0.4, "formation_energy_eV_per_atom": -0.994, "structure_is_from": "Alexandria"}, {"formula": "Mg44Ir7", "space_group": "F-43m", "share_of_atoms": 0.148, "formation_energy_eV_per_atom": -0.228, "structure_is_from": "the Materials Project"}], "energy_above_that_mixture_meV_per_atom": -8}, "notes_on_the_results": {"notes": ["The relaxed crystal is itself among the listed phases, one built by analogy with a form of Mg₃Pt₂Al.", "No lower state came from starting with parallel spins."]}, "run_times": {"relaxation_and_ground_state": ["The learned potential PET-MAD, first guess at the structure, which DFT may not use (24 atoms): 12 s on 4 vCPUs (Intel Xeon).", "Our DFT code, r²SCAN single point, 3 runs (24 atoms): from 10 s (5×5×5 k-mesh, light settings) to 15 s (6×6×6 k-mesh) on 4 vCPUs (AMD EPYC), summing to 36 s.", "Our DFT code, r²SCAN single point, 2 runs (24 atoms, 5×5×5 k-mesh, spin-polarised, light settings): 5 to 18 s each on 16 vCPUs.", "Our DFT code, r²SCAN relaxation (24 atoms, 5×5×5 k-mesh, 5 steps): 8 s on 16 vCPUs (AMD EPYC).", "Our DFT code, r²SCAN single point with band energies (24 atoms, 5×5×5 k-mesh, bands at 29 k-points): 11 s on 16 vCPUs (AMD EPYC).", "Our DFT code, r²SCAN single point with density of states (24 atoms, 4×4×4 k-mesh, 8×8×8 k-mesh for the density of states): 9 s on 16 vCPUs (AMD EPYC).", "Our DFT code, r²SCAN+SOC single point with density of states (24 atoms, 4×4×4 k-mesh, 8×8×8 k-mesh for the density of states): 23 s on 16 vCPUs (AMD EPYC).", "Together these used 23 vCPU-minutes."]}}